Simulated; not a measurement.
{"formula": "K3TlCl4", "space_group": "I4/mmm", "property": "refractive index and optical absorption", "method": {"name": "r²SCAN+rVV10 by independent particles, moved to HSE06's gap, without excitons, local fields, phonons or spin–orbit coupling", "program": "dft", "known_error": "In our tests on 54 crystals with direct gaps over 1.2 eV, it missed the refractive index measured below the gap by 3% on average, while Abbe numbers were about a quarter too high, and absorption near the edge was often only half the measured."}, "notes": ["If p, d or f levels of Tl form a band edge, spin–orbit coupling mixes them, which can shrink the spread between polarisations.", "The onsets share the error of HSE06's gap. In our tests on ten halides of Tl or Pb, HSE06 without spin–orbit coupling missed the measured gap by 0.3 eV on average, either way.", "In our tests on five halides of Tl or Pb, HSE06's gap with the coupling was 0.4 to 1.0 eV narrower than the measured one.", "Coordinates of k are in the reciprocal axes of the conventional cell.", "The remaining notes are on the crystal's structure and ground state.", "Without spin–orbit coupling, the gap in r²SCAN+rVV10 of a halide of Tl or Pb is typically about 10% too narrow.", "With spin–orbit coupling a gap in r²SCAN+rVV10 is usually too narrow, so it needn't be nearer the real one than the gap without."], "caution": "Some of these results are doubtful; see the notes after them.", "structure": {"cell": {"a": 6.27, "c": 12.548}, "sites": [["K", "2a", 0, 0, 0], ["K", "4d", 0, 0.5, 0.25], ["Tl", "2b", 0, 0, 0.5], ["Cl", "4c", 0, 0.5, 0], ["Cl", "4e", 0, 0, 0.2455]], "relaxed_in": "r²SCAN+rVV10", "starting_structure": "a guess, made by putting other elements into another crystal's structure, and relaxing or resizing it with learned potentials"}, "values": {"refractive_index_at_long_wavelengths": 1.71, "electronic_permittivity": 2.92, "refractive_index_at_589_nm": 1.75, "refractive_index_at_589_nm_by_polarisation": {"across c": 1.76, "along c": 1.72}, "birefringence_at_long_wavelengths": 0.028, "birefringence_at_589_nm": 0.037, "abbe_number": 25, "onset_of_direct_absorption_at_1_per_μm_eV": 4.43, "onset_above_band_gap_eV": 0.02, "onset_of_direct_absorption_at_10_per_μm_eV": 4.6, "direct_absorption_at_589_nm_per_μm": 0, "efficiency_of_an_ideal_solar_cell_0.5_μm_thick_by_direct_absorption_percent": 0.0}, "ground_state": {"method": "r²SCAN+rVV10", "program": "dft", "energy_above_hull_meV_per_atom": 9, "magnetic_order": "none"}, "notes_on_the_results": {"notes": ["Every transition is moved up by 0.51 eV, which makes the least direct gap 4.43 eV, as in HSE06. That is also its band gap, to within 0.02 eV.", "The transition across r²SCAN+rVV10's least direct gap, at the zone-boundary point k = (0.5, 0.5, 0), is allowed: its Kane energy 2|p|²/m is 2.99 eV, as a mean over polarisations (4.5 across c and 0.00 along c).", "Some polarisation reaches 1 per μm at 4.43 eV, and at 4.89 eV all of them do, a spread of 0.46 eV. By axis, it is first reached at 4.43 eV across c and 4.89 eV along c.", "Up to 11 eV, the mean ε₂, smoothed by 0.1 eV, has peaks of 2.4 at 5.4 eV, 3.9 at 7.0 eV, 2.9 at 9.0 eV and 3.5 at 10.1 eV.", "Spin–orbit coupling, which is left out, narrows the least direct gap by 0.63 eV, and may move the onsets by as much."]}, "run_times": {"this_property": ["HSE06 single point with band energies (8 atoms, 3×3×3 k-mesh, bands at 3 k-points): 11 s on 16 vCPUs (Intel Xeon).", "r²SCAN+rVV10 single point with independent-particle optics (8 atoms, 75 k-points, 78 bands, k·p interpolation between the k-points): 36 s on 4 vCPUs (Intel Xeon).", "r²SCAN+rVV10 single point with independent-particle optics (8 atoms, 75 k-points, 1 k-point for the optics, 22 empty bands): 23 s on 4 vCPUs (Intel Xeon).", "Together these used 6.9 vCPU-minutes."]}}